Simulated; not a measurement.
{"formula": "PbBrF", "space_group": "P4/nmm", "property": "the elastic constants, and the bulk, shear and Young's moduli", "method": {"name": "small strains, starting from the crystal as relaxed in revPBE", "program": "our DFT code", "run_in": "revPBE", "as_run": ["Our DFT code strained the relaxed crystal, in revPBE."], "by_quantity": ["elastic constant C₁₁, elastic constant C₁₂, elastic constant C₁₃, elastic constant C₃₃, elastic constant C₄₄, elastic constant C₆₆: revPBE; from a calculation that gave no moduli"], "in_general": "The cell is strained slightly along each independent direction, its atoms are relaxed, and the elastic constants are read from the stresses, in the ground state's own method and magnetic order. The moduli are Hill's means for a dense polycrystal at 0 K. They say how a perfect crystal gives at first, and nothing of when it yields or breaks. Our DFT code, VASP or ABINIT gives the forces and stresses, and our own scripts fit the constants to them. Outside our DFT code they also relax the atoms, and they correct VASP's stress for its cutoff."}, "notes": ["Our DFT code strained the relaxed crystal, in revPBE."], "caution": "Some of these results are doubtful; see the notes after them.", "values": {"bulk_modulus_in_GPa": null, "shear_modulus_in_GPa": null, "Young's_modulus_in_GPa": null}, "structure": {"origin_choice": 2, "cell": {"a": 4.158, "c": 11.056}, "sites": [["Pb", "2c", 0.25, 0.25, 0.1398], ["Br", "2c", 0.25, 0.25, 0.7335], ["F", "2a", 0.75, 0.25, 0]], "relaxed_in": "revPBE", "starting_structure": "a measured one from the Crystallography Open Database"}, "notes_on_the_results": {"notes": ["Elastic constants in GPa (atoms relaxed under strains of about 1%, x along a and y in the plane of a and b): C₁₁ = 41.3, C₁₂ = 12.9, C₁₃ = 0.3, C₃₃ = 0.5, C₄₄ = 0.1, C₆₆ = 14.0.", "Hill's mean would give a bulk modulus of 6.3 GPa and a shear modulus of 3.9 GPa. Those may be far off, and don't count as results, since the strain ε₃ costs too little to tell whether the crystal is mechanically stable."]}, "run_times": {"this_calculation": ["Our DFT code, revPBE relaxation in a fixed cell for the elastic constants, 5 runs (6 atoms, 100 k-points): from 3 s (1 step) to 8 s (4 steps) on 4 vCPUs (AMD EPYC), summing to 32 s."]}}